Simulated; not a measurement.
{"formula": "Hg2Sb2O7", "space_group": "Fd-3m", "property": "electric field gradients and quadrupole couplings", "method": {"name": "r²SCAN", "program": "dft", "known_error": "These runs use's own PAW data, which differ from the ground state's."}, "notes": ["The gradients are for atoms at rest. Vzz is the tensor's principal value of largest size. A coupling is the size of eQVzz/h, for the isotope's tabulated quadrupole moment Q (Stone, IAEA, INDC(NDS)-0833, 2021). A site's number counts its element's sites in the structure's order.", "Spin–orbit coupling is left out, which can move the gradients at and beside Hg and Sb. In our tests it moved some heavy elements' by next to nothing, and Bi's in Bi₂Se₃ by over half.", "We haven't compared a gradient at Hg with measurement, so the known error doesn't cover it.", "The remaining notes are on the crystal's structure and ground state.", "With spin–orbit coupling a gap in r²SCAN is usually too narrow, so it needn't be nearer the real one than the gap without."], "values": {"sites": {"Hg": {"Vzz_1e21_V_per_m2": -27.2, "asymmetry": 0.0, "Vzz_axis": "along ⟨111⟩ (towards a neighbouring O)", "isotope": "201Hg", "quadrupole_coupling_size_MHz": 255, "highest_NQR_line_MHz": 127}, "Sb": {"Vzz_1e21_V_per_m2": -2.69, "asymmetry": 0.0, "isotope": "121Sb", "quadrupole_coupling_size_MHz": 35.3, "highest_NQR_line_MHz": 10.6}, "O1": {"Vzz_1e21_V_per_m2": 0.0}, "O2": {"Vzz_1e21_V_per_m2": 10.7, "asymmetry": 0.55, "isotope": "17O", "quadrupole_coupling_size_MHz": 6.64, "highest_NQR_line_MHz": 1.89}}}, "structure": {"origin_choice": 2, "cell": {"a": 10.397}, "sites": [["Hg", "16c", 0, 0, 0], ["Sb", "16d", 0.5, 0.5, 0.5], ["O", "8a", 0.125, 0.125, 0.125], ["O", "48f", 0.4301, 0.125, 0.125]], "relaxed_in": "r²SCAN", "starting_structure": "a calculated one from the Materials Project"}, "ground_state": {"method": "r²SCAN", "program": "dft", "energy_above_hull_meV_per_atom": 0, "magnetic_order": "none"}, "notes_on_the_results": {"notes": ["Among the atoms of Hg, Vzz lies along 4 different directions.", "The remaining notes are on the crystal's structure and ground state.", "At its size, the gap in r²SCAN is typically 20 to 40% too narrow, by our tests, and can be under half the real one."]}, "run_times": {"this_property": ["r²SCAN single point with electric field gradients (22 atoms, 5×5×5 k-mesh): 13 s on 4 vCPUs (Intel Xeon)."]}}